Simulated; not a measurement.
{"defect": "a dangling bond on Ge, backed by two Si and one Ge", "passivant": "H", "place": "1.4 Å into the Si₀.₇₅Ge₀.₂₅ from interface 1, relaxed Si₀.₇₅Ge₀.₂₅(001) under SiO₂", "stack": "SiO₂ on relaxed Si₀.₇₅Ge₀.₂₅(001)", "series": ["one dangling bond's passivants (at H107, a dangling bond on Ge, backed by two Si and one Ge) in a stack of SiO₂ on relaxed Si₀.₇₅Ge₀.₂₅(001), by the passivant", "H on the dangling bonds in a stack of SiO₂ on relaxed Si₀.₇₅Ge₀.₂₅(001)", "H, at the dangling bond that H107 leaves in a stack of SiO₂ on relaxed Si₀.₇₅Ge₀.₂₅(001), and in stacks of the same bonding, by the channel's share of Ge"], "model": "The clean cell has 212 atoms and is 11.0 × 11.0 Å in the plane. It repeats 18 Å of Si₀.₇₅Ge₀.₂₅ and 12 Å of amorphous SiO₂, with no vacuum. In the plane the Si₀.₇₅Ge₀.₂₅ has r²SCAN's lattice constant (a = 5.495 Å). The alloy is ordered, but its atoms that bond to the film's anions are all Si, and those that bear H are Ge. Its band edges are those of a 16-atom cell of another order, which in r²SCAN lay within 0.06 eV (about 10% of the gap) of the mean of six random 64-atom ones. The film is one small, fully bonded network of about 2.3 g/cm³, which stands in for the glass. The channel's atoms with one, two and three bonds to O number 5, 2 and 1 at interface 1, and 4, 3 and 2 at interface 2. The cell has the bonds of a model of SiO₂ on relaxed Si₀.₅Ge₀.₅(001). That is one of 48 networks that were annealed by switching bonds under a model of springs, with four H atoms on chosen sorts of site. The learned potential PET-MAD relaxed the lowest, and r²SCAN chose among eight for a low energy, a clean gap, a small field in the channel and a usual density. The cell was aged until 47 anneals and pushes with PET-MAD proposed nothing that r²SCAN put 0.01 eV lower. r²SCAN then relaxed its atoms and its period. A real interface has many local structures, and this is only one. The alloy's order has two planes of pure Si and two of half Ge in turn, which a trend with depth will follow.", "method": "Plane-wave PAW DFT in our DFT code, with waves that fade out about a cutoff of 510 eV and end at 561, the one k-point (¼, ¼, ¼) and 0.01 eV of Gaussian smearing. The meta-GGA r²SCAN and the screened hybrid HSE06 each relaxed all the atoms, at a fixed lattice. The learned potential PET-MAD, which knows no charge, relaxed 12 starts of the bare defect and 13 with the passivant, and proposed their forms. Rough neutral single points, and then the relaxed states' orbitals, suggested which charges could be stable with the Fermi level between about -1.6 and 2.6 eV on HSE06's scale below. No charge past ±4 was tried, nor past ±2 in a cell that differs from the clean one only by an O atom or an added H. r²SCAN relaxed the likeliest forms, and any that were built by rule, with the charge +1, 0 or −1 when bare and 0 with the passivant. In each charge that the passivated one held, it also relaxed any new form among the lowest two that another learned potential found from those forms and 32 or more distortions. HSE06 relaxed the lowest of them, and further starts. Each charge's lowest state was then solved again with a free spin and a search for lower electronic states. A charge counts only if it stays at the defect, and its periodic images are removed by this study's own solution of Komsa and Pasquarello's model for layered dielectrics. The single points are only of the charges that HSE06 holds. So small a cell can't show a shallow level. A layer's band edges are calculated apart, in the same functional on a k-mesh, and lined up by the potential at its inner atoms. They are the bulk material's, and lack a thin layer's confinement, though a monolayer's are those of the lone sheet. A crystal's have r²SCAN's shift from spin–orbit coupling, which nothing else has, and a glass's lie in the tails of its bands. No energy has vibrations or temperature.", "known_errors": "Against 10 measured activation energies of H₂'s reaction with dangling bonds and of the H's loss, with zero-point terms, HSE06 was 0.35 eV off on average (16% of their size). That missed our marks, but beat predicting no change between like cases. The others' mean misses were: HISS 0.36 eV (17%), r²SCAN 0.39 eV (18%). At the Si and Ge of a channel, its barriers counted from H₂ in the gas were on average 0.33 eV too low (21%), and its energies to free an H atom 0.48 eV too high (18%). Some of the measured barriers count from H₂ dissolved in the oxide, which could move that first error by 0.1 eV (6%) either way. Those are all in Si, SiGe, SiC or SiO₂, and no other material's, passivant's or step's energy was checked. r²SCAN's anharmonic X–H stretches were on average 2.6% from 12 measured ones, some of them on free surfaces. That failed our check, as it did no better between like cases than predicting no change. Against 10 measured levels of dangling bonds at Si and SiC under SiO₂, HSE06 was 0.58 eV off on average (28% of the gap). That failed our check, as it did no better between like cases than predicting no change. On Si its +1/0 levels were on average 0.31 eV too low (28%), and its 0/−1 levels 0.13 eV too high (12%). On SiC those of a C adatom over a second-layer C, which may not be the measured centre, were 2.01 eV too high (62%). Against 46 measured levels of main-group defects in bulk crystals, placed in the middle of such stacks' channels, HSE06 gave a value for 43, and was 0.13 eV off on average (7% of the gap). That missed our marks, but beat predicting no change between like cases. Against 24 measured levels of transition metals placed likewise, HSE06 was 0.18 eV off on average (13% of the gap). That passed our check. Against 9 measured levels in insulators, which are less surely assigned, HSE06 gave a value for 7, and was 0.54 eV off on average (8% of the insulator's calculated gap), mostly too low. That missed our marks, but beat predicting no change between like cases. Against 36 measured valence offsets at insulators, HSE06 was 0.73 eV off on average (36% of their size), mostly too low. That missed our marks, but beat predicting no change between like cases. HSE06's isotropic hyperfine couplings were a median of 22% from 9 measured ones. That missed our marks, but beat predicting no change between like cases. A 4×4 k-mesh moved r²SCAN's formation energies of seven defects by up to 0.03 eV (about 1%) in a stack on Si that is 12 Å wide, and a Si vacancy's by 0.18 eV (about 5%) in one of 11 Å. The search for forms had one round unless the method says two, and it can miss a lower one, above all in a glass. After one round, a harder search put some charge over 0.1 eV lower in r²SCAN in 18 of 70 random defects, by 0.55 eV on average (19% of those formation energies) and up to 1.3. After two, a third round did so in 8 of 50 others, by 0.47 eV on average (23% of those formation energies) and up to 1.0. A state with fewer than two unpaired electrons had our DFT code's light search for lower electronic states, and its standard one lowered none of 180 such states. In 139 defects, VASP's r²SCAN levels on the same structures differed by 0.02 eV on average (0.8% of the first layer's HSE06 gap). In 73 cases drawn at random, a wider search from another seed found a passivated form over 0.1 eV lower in r²SCAN for 21, by up to 3.44 eV (74% of its binding energy). In 69 cases, VASP's r²SCAN binding energy on the same structures differed by 0.03 eV on average (0.5%).", "notes": ["The passivated site is the clean stack's own, which was built round this H.", "In each charge the search preferred forms in which the passivant stays as a cap on that atom. One with other bonds can be lower.", "The lone interstitial: In HSE06's charge +1 it brings the new bonds Si49–H213 and Si58–H213. In HSE06's charge −1 it brings the new bond Si49–H213.", "With the passivant: No other charge was run, as no form had an orbital at the defect that could take one in that range. This cell can't show a shallow level."], "conventions": "Edges, levels and orbitals count from each functional's own valence edge of Si₀.₇₅Ge₀.₂₅, where that layer comes nearest to the bare defect, though a lone interstitial inside that layer counts from the edge at its own place. A built-in field makes that edge vary with depth, which moves any energy that changes the charge. A binding energy is what it takes to remove the passivant, and a reaction energy is negative where passivation gives energy off. An energy at an edge or at mid-gap has the Fermi level there in Si₀.₇₅Ge₀.₂₅, and each defect in its lowest held charge. Atoms keep their numbers in the clean stack, added ones follow those, and z runs across the layers. Each near atom is at its periodic image nearest the defect, so a bond may cross the cell's edge. An IAO charge is an atom's charge in our DFT code's intrinsic atomic orbitals.", "band_edges_eV": {"HSE06": {"Si₀.₇₅Ge₀.₂₅": {"valence": 0.0, "conduction": 1.01}, "amorphous SiO₂": {"valence": -4.16, "conduction": 3.31}}, "HISS": {"Si₀.₇₅Ge₀.₂₅": {"valence": 0.0, "conduction": 1.27}, "amorphous SiO₂": {"valence": -4.7, "conduction": 3.84}}, "TASK": {"Si₀.₇₅Ge₀.₂₅": {"valence": 0.0, "conduction": 0.94}, "amorphous SiO₂": {"valence": -3.94, "conduction": 4.55}}, "r²SCAN": {"Si₀.₇₅Ge₀.₂₅": {"valence": 0.0, "conduction": 0.67}, "amorphous SiO₂": {"valence": -3.57, "conduction": 2.8}}, "G₀W₀ from HSE06, in the bulk crystal, on HSE06's scale, with no like correction to the defect's levels": {"known_error": "G₀W₀'s edges aren't shown to be better than the hybrids'. It has no vertex terms or vibrations, its gap of Si is 1.41 eV, or 26% over the 1.12 measured at room temperature, and a start from r²SCAN made seven crystals' gaps 6 to 15% narrower.", "Si₀.₇₅Ge₀.₂₅": {"valence": -0.55, "conduction": 0.72}}}, "binding_energy_eV": {"against a free H atom": {"with both in charge 0": {"HSE06": 3.03, "HISS": 3.13, "r²SCAN": 3.08}, "at the valence edge": {"HSE06": 2.87, "HISS": 2.85, "r²SCAN": 3.08}, "at mid-gap": {"HSE06": 3.03, "HISS": 3.13, "r²SCAN": 3.08}, "at the conduction edge": {"HSE06": 2.82, "HISS": 2.95, "r²SCAN": 2.95}}, "against interstitial H, as found at one place 8.6 Å into the Si₀.₇₅Ge₀.₂₅": {"at the valence edge, where HSE06 gives that the charge +1": {"HSE06": 1.63, "r²SCAN": 1.93}, "at mid-gap, where HSE06 gives that the charge +1": {"HSE06": 2.3, "r²SCAN": 2.24}, "at the conduction edge, where HSE06 gives that the charge −1": {"HSE06": 1.61, "r²SCAN": 1.78}}}, "reaction_energy_at_mid-gap_eV": {"exchanging atoms with H₂ molecules": {"HSE06": -0.77, "HISS": -0.87, "r²SCAN": -0.74}}, "effect on the gap of Si₀.₇₅Ge₀.₂₅": {"bare, it has a deep level in the gap; with the passivant, it is neutral across the gap": ["HSE06", "HISS", "r²SCAN"]}, "lowest_held_charges_as_the_Fermi_level_rises_through_that_gap": {"bare": {"HSE06": ["+1", "0", "−1"], "HISS": ["+1", "0", "−1"], "TASK": ["0", "−1"], "r²SCAN": ["0", "−1"]}, "passivated": {"HSE06": ["0"], "HISS": ["0"], "r²SCAN": ["0"]}}, "charge_transition_levels_eV": {"bare": {"+1/0": {"HSE06": 0.16, "HISS": 0.28, "TASK": -0.13, "r²SCAN": -0.11}, "0/−1": {"HSE06": 0.79, "HISS": 1.09, "TASK": 0.68, "r²SCAN": 0.54}}, "passivated": "No deep level was found."}, "agreement_of_the_functionals": {"spread_of_the_binding_energy_at_mid-gap": "0.10 eV, or 3% of HSE06's binding energy", "all_give_the_reaction_with_the_elements_one_sign": true, "all_give_one_effect_on_the_gap": true}, "bare_at_mid-gap_in_HSE06": [{"charge": "0", "net_spin_moment_mu_B": 1, "atoms": [{"atom": "Ge100", "bonds_angstrom": {"Si92": 2.353, "Si97": 2.409, "Ge93": 2.425}, "bond_angles_degrees": [100.9, 108.7, 120.0], "iao_charge": -0.04, "iao_charge_in_the_clean_stack": 0.01}], "largest_move_of_a_host_atom_angstrom": {"within 5 Å": 0.1, "beyond": 0.09}, "hirshfeld_spins": {"Ge100": 0.52}, "hyperfine_couplings_MHz": [{"atom": "Ge100", "isotope": "Ge-73", "isotropic": -151.9, "principal_values": [-206.0, -125.0, -124.8]}, {"atom": "Si83", "isotope": "Si-29", "isotropic": -38.8, "principal_values": [-43.5, -37.0, -35.7]}, {"atom": "Si82", "isotope": "Si-29", "isotropic": -30.3, "principal_values": [-33.6, -29.4, -27.8]}, {"atom": "Si97", "isotope": "Si-29", "isotropic": -12.6, "principal_values": [-19.8, -9.5, -8.4]}], "localised_orbitals": [{"eV": -0.15, "spin": "up", "filling": 1.0, "share_on_the_near_atoms": 0.75, "largest_shares": {"Ge100": 0.39, "Ge93": 0.06, "Si92": 0.06}}, {"eV": 1.18, "spin": "down", "filling": 0.0, "share_on_the_near_atoms": 0.65, "largest_shares": {"Ge100": 0.31, "Si92": 0.06, "Ge93": 0.05}}], "included_correction_for_periodic_images_eV": 0.0}], "passivated_in_HSE06": [{"charge": "0", "net_spin_moment_mu_B": 0, "atoms": [{"atom": "Ge100", "bonds_angstrom": {"H107": 1.519, "Si92": 2.347, "Si97": 2.409, "Ge93": 2.424}, "bond_angles_degrees": [101.4, 102.7, 107.8, 109.0, 115.0, 118.9], "iao_charge": 0.01, "iao_charge_in_the_clean_stack": 0.01}, {"atom": "H107", "bonds_angstrom": {"Ge100": 1.519}, "iao_charge": -0.03, "iao_charge_in_the_clean_stack": -0.03}], "distances_across_the_defect_angstrom": {"Ge100–H107": 1.52}, "largest_move_of_a_host_atom_angstrom": {"within 5 Å": 0.0, "beyond": 0.0}, "included_correction_for_periodic_images_eV": 0.0, "near_atoms_angstrom": {"Ge100": [-0.1, 0.2, -0.73], "H107": [0.1, -0.2, 0.73], "Si97": [-1.83, 1.87, -0.59], "Si92": [-1.21, -1.53, -1.86], "Ge93": [1.84, 1.23, -1.77], "O195": [-2.01, 1.73, 1.07], "O183": [0.49, 2.54, 1.24], "O156": [1.16, -0.38, 2.75], "O201": [2.47, -1.57, 0.76], "Si117": [-0.95, 2.55, 1.98], "Si123": [2.61, -0.9, 2.23], "Si99": [-2.98, -2.25, -0.45], "O182": [-2.76, -2.36, 1.2], "Si83": [-2.47, -0.17, -3.28], "Si82": [0.41, 2.64, -3.12], "Si124": [0.35, -1.08, 3.97], "O165": [-0.69, 2.1, 3.5], "O185": [-0.05, -2.57, 3.48], "O203": [-0.96, -0.28, 4.43]}}], "hydrogen's_vibrations_in_r²SCAN": {"charge": "0", "stretches_with_only_that_bond's_atoms_moving_per_cm": [{"bond": "Ge100–H107", "length_angstrom": 1.518, "with_H": {"harmonic": 2184, "anharmonic_fundamental": 2125}, "with_D": {"harmonic": 1556, "anharmonic_fundamental": 1525}}], "harmonic_modes_of_its_H_with_all_other_atoms_held_per_cm": [610, 640, 2173], "their_zero_point_energy_eV": {"H": 0.212, "D": 0.15}}, "run_times": ["r²SCAN relaxation in our DFT code, 45 runs (211 to 213 atoms): 55 to 827 s each on 16 vCPUs (AMD EPYC, AMD EPYC 9755, AMD EPYC 9R45, Intel Xeon, Intel Xeon 6975P-C, Intel Xeon Platinum 8375C).", "search of the defect's forms with the learned potential PET-MAD, 4 runs (211 to 213 atoms): 146 to 345 s each on 16 vCPUs (AMD EPYC).", "r²SCAN single point with a search for lower states in our DFT code, 7 runs (211 to 213 atoms): 92 to 510 s each on 16 vCPUs (AMD EPYC, AMD EPYC 9755, Intel Xeon).", "r²SCAN rough single points on the proposed forms in our DFT code, 11 runs (211 to 213 atoms): 26 to 183 s each on 16 vCPUs (AMD EPYC 9755, AMD EPYC 9R45, Intel Xeon, Intel Xeon 6975P-C).", "HSE06 relaxation in our DFT code, 10 runs (211 to 213 atoms): 253 to 1,342 s each on 16 vCPUs (AMD EPYC, Intel Xeon).", "HSE06 single point with a search for lower states in our DFT code (212 atoms): 30 s on one H200.", "HSE06 single point with a search for lower states in our DFT code, 6 runs (211 to 213 atoms): 551 to 1,494 s each on 32 vCPUs (AMD EPYC, AMD EPYC 9755, Intel Xeon).", "HISS single point with a search for lower states in our DFT code, 4 runs (211 to 212 atoms): 44 to 58 s each on one H100.", "HISS single point with a search for lower states in our DFT code (212 atoms): 56 s on one H200.", "TASK single point with a search for lower states in our DFT code, 4 runs (211 to 212 atoms): 88 to 338 s each on 16 vCPUs (AMD EPYC, Intel Xeon).", "relaxations with a learned potential, and not DFT, 7 runs (212 to 213 atoms): 5 to 9 s each on one shared H100.", "r²SCAN single point with a search for lower states in our DFT code (212 atoms): 17 s on one H100.", "HSE06 relaxation in our DFT code (212 atoms): 24 s on one H100.", "HSE06 single point with a search for lower states in our DFT code (212 atoms): 30 s on one H100.", "r²SCAN displacements of hydrogen in our DFT code (212 atoms): 632 s on 16 vCPUs (Intel Xeon)."]}